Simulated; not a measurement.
{"formula": "Bi2Sn2O7", "space_group": "Fd-3m", "property": "core-level shift in X-ray photoemission", "of": {"line": "O 1s", "reference": "IrO₂, in space group 136"}, "method": {"name": "r²SCAN without spin–orbit coupling, with a core electron taken out of one atom in a supercell of 88 atoms, and the valence electrons relaxed (ΔSCF). Our own script subtracts the reference crystal's result", "program": "VASP 6.6.1, with our DFT code and pydefect 0.10.1 for a charged supercell's images", "known_error": "In our tests on 16 lines of oxides with a gap, 11 shifts were 0.4 to 1.5 eV above the measured ones, by 1.1 on average, and the others, which were Ti's and those of the narrow-gap Bi₂O₂Se, were up to 0.8 below them."}, "notes": ["The hole leaves the supercell charged. The screening part includes a correction of +0.36 eV for its periodic images, with the electrons' permittivity of 5.4 that our DFT code gives in r²SCAN.", "Counted from the valence band's top, as the known error's measurements of such crystals are too, a shift tells as much of that top as of the atom's charge. Counted from the Fermi level, as most spectra are, the line would lie higher by up to that top's real distance from the conduction band. The top is r²SCAN's, whose error differs between kinds of state, so a small shift between two crystals with unlike tops may be the functional's.", "The sites of O are numbered as the structure lists them, and a value without a site is the mean over its atoms.", "A positive shift is a higher binding energy than the reference's. The initial-state part is from the level's depth in the ground state, and the screening part is positive where the hole is screened less well than in the reference. Satellites, vibrations and surfaces are left out.", "The level's depth is from the crystal's own cell, and the screening part from two runs of the supercell with the same settings, with the hole and without. There the hole's atom is a species of its own, and the others may have softer PAW files.", "The reference was calculated at its measured structure.", "The remaining notes are on the crystal's structure and ground state.", "A real form can lie above another if it is made at high pressure or temperature. DFT can also misrank two forms, as r²SCAN puts rutile above anatase, and hcp Co above bcc.", "With spin–orbit coupling a gap in r²SCAN is usually too narrow, so it needn't be nearer the real one than the gap without."], "caution": "The crystal's structure or ground state is in some doubt; see the notes after the results.", "values": {"binding_energy_from_the_valence_band_top_eV": 528.01, "binding_energy_shift_eV": -1.99, "initial_state_part_eV": -3.03, "screening_part_eV": 1.04, "binding_energy_from_the_valence_band_top_by_site_eV": {"O1": 527.98, "O2": 528.02}, "binding_energy_shift_by_site_eV": {"O1": -2.02, "O2": -1.98}, "initial_state_part_by_site_eV": {"O1": -2.8, "O2": -3.07}, "screening_part_by_site_eV": {"O1": 0.78, "O2": 1.09}, "counted_from": "the valence band's top", "reference_counted_from": "the Fermi level"}, "structure": {"origin_choice": 2, "cell": {"a": 10.625}, "sites": [["Bi", "16c", 0, 0, 0], ["Sn", "16d", 0.5, 0.5, 0.5], ["O", "8a", 0.125, 0.125, 0.125], ["O", "48f", 0.4191, 0.125, 0.125]], "relaxed_in": "r²SCAN", "starting_structure": "a calculated one from the Materials Project"}, "ground_state": {"method": "r²SCAN", "program": "our DFT code", "energy_above_hull_meV_per_atom": 22, "magnetic_order": "none"}, "notes_on_the_results": {"notes": ["The remaining notes are on the crystal's structure and ground state.", "The crystal lies 22 meV per atom above another structure of this formula, one from OQMD in space group Cc.", "Without spin–orbit coupling, a wide gap in r²SCAN of an oxide of Bi is typically within about 10% of the measured edge of absorption."]}, "run_times": {"this_property": ["Our DFT code, r²SCAN DFPT permittivity and Born charges with their ground state (22 atoms, 3×3×3 k-mesh, 4×4×4 k-mesh for the field's response in a reduced basis): 83 s on 16 vCPUs (AMD EPYC).", "pydefect, image-charge correction: 2 s on 4 vCPUs (AMD EPYC).", "Its runs, timed or not, include those on its reference."]}}